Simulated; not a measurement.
{"formula": "Ba3(CO3)Cl4", "space_group": "Pnma", "property": "infrared spectrum", "method": {"name": "r²SCAN, from the harmonic vibrations at Γ and the Born charges", "program": "dft", "known_error": "In our tests of r²SCAN on 200 measured infrared and Raman lines of 41 crystals, half of the frequencies were within 1.6% and nine in ten within 7%, soft ones worst, but no intensity was compared with a measurement."}, "notes": ["By symmetry, the optical modes are 19Ag + 14B1g + 19B2g + 14B3g, seen in Raman spectra alone; 18B1u + 13B2u + 18B3u, seen in infrared spectra alone; and 14Au, seen in neither.", "Only a few kinds of bond are examined in naming a mode's motion, so it may also stretch others.", "The lines are at their harmonic, transverse frequencies. Stability away from Γ wasn't calculated. Intensities are areas, averaged over directions and for a mole of the formula as it's written. A relative one has the largest as 100, and is null where symmetry forbids the line. Brackets give the direction of the field that is absorbed. Only the main shares of the kinetic energy are given.", "The remaining notes are on the crystal's structure and ground state.", "The gap in r²SCAN is typically 20 to 30% too narrow, by our tests."], "caution": "Some of these results are doubtful; see the notes after them.", "values": {"infrared_active_lines": 49, "strongest_line_cm-1": 1443, "its_intensity_km_per_mol": 1337, "total_intensity_km_per_mol": 4299, "highest_polar_longitudinal_frequency_cm-1": 1485, "lines": [{"frequency_cm-1": 37, "symmetry": "Ag", "relative_intensity": null, "raman_active": true, "kinetic_energy": "Ba 76%"}, {"frequency_cm-1": 41, "symmetry": "B1g", "relative_intensity": null, "raman_active": true, "kinetic_energy": "Ba 72%, Cl 16%"}, {"frequency_cm-1": 46, "symmetry": "B3g", "relative_intensity": null, "raman_active": true, "kinetic_energy": "Ba 67%, Cl 32%"}, {"frequency_cm-1": 51, "symmetry": "Au", "relative_intensity": null, "raman_active": false, "kinetic_energy": "Ba 79%, Cl 20%"}, {"frequency_cm-1": 52, "symmetry": "B3u (∥ a)", "relative_intensity": 1, "raman_active": false, "kinetic_energy": "Ba 77%, Cl 19%"}, {"frequency_cm-1": 54, "symmetry": "B1g", "relative_intensity": null, "raman_active": true, "kinetic_energy": "Ba 68%, Cl 30%"}, {"frequency_cm-1": 55, "symmetry": "B2u (∥ b)", "relative_intensity": 0, "raman_active": false, "kinetic_energy": "Ba 83%, Cl 16%"}, {"frequency_cm-1": 61, "symmetry": "B1u (∥ c)", "relative_intensity": 1, "raman_active": false, "kinetic_energy": "Ba 51%, Cl 47%"}, {"frequency_cm-1": 62, "symmetry": "Au", "relative_intensity": null, "raman_active": false, "kinetic_energy": "Ba 85%"}, {"frequency_cm-1": 64, "symmetry": "Ag", "relative_intensity": null, "raman_active": true, "kinetic_energy": "Ba 85%"}, {"frequency_cm-1": 69, "symmetry": "B2u (∥ b)", "relative_intensity": 0, "raman_active": false, "kinetic_energy": "Ba 94%"}, {"frequency_cm-1": 69, "symmetry": "B2g", "relative_intensity": null, "raman_active": true, "kinetic_energy": "Ba 59%, Cl 40%"}, {"frequency_cm-1": 70, "symmetry": "B2g", "relative_intensity": null, "raman_active": true, "kinetic_energy": "Ba 76%, Cl 18%"}, {"frequency_cm-1": 72, "symmetry": "B3g", "relative_intensity": null, "raman_active": true, "kinetic_energy": "Ba 93%"}, {"frequency_cm-1": 74, "symmetry": "B2g", "relative_intensity": null, "raman_active": true, "kinetic_energy": "Ba 74%, Cl 17%"}, {"frequency_cm-1": 74, "symmetry": "Au", "relative_intensity": null, "raman_active": false, "kinetic_energy": "Ba 88%"}, {"frequency_cm-1": 74, "symmetry": "B1g", "relative_intensity": null, "raman_active": true, "kinetic_energy": "Ba 95%"}, {"frequency_cm-1": 79, "symmetry": "Ag", "relative_intensity": null, "raman_active": true, "kinetic_energy": "Ba 84%"}, {"frequency_cm-1": 80, "symmetry": "B2u (∥ b)", "relative_intensity": 0, "raman_active": false, "kinetic_energy": "Ba 89%"}, {"frequency_cm-1": 81, "symmetry": "B1u (∥ c)", "relative_intensity": 2, "raman_active": false, "kinetic_energy": "Ba 51%, Cl 48%"}, {"frequency_cm-1": 82, "symmetry": "B3g", "relative_intensity": null, "raman_active": true, "kinetic_energy": "Ba 59%, Cl 40%"}, {"frequency_cm-1": 82, "symmetry": "B3u (∥ a)", "relative_intensity": 0, "raman_active": false, "kinetic_energy": "Ba 83%"}, {"frequency_cm-1": 86, "symmetry": "B1g", "relative_intensity": null, "raman_active": true, "kinetic_energy": "Cl 59%, Ba 38%"}, {"frequency_cm-1": 87, "symmetry": "B3u (∥ a)", "relative_intensity": 9, "raman_active": false, "kinetic_energy": "Cl 67%, Ba 32%"}, {"frequency_cm-1": 88, "symmetry": "B3g", "relative_intensity": null, "raman_active": true, "kinetic_energy": "Ba 58%, Cl 39%"}, {"frequency_cm-1": 89, "symmetry": "Ag", "relative_intensity": null, "raman_active": true, "kinetic_energy": "Ba 99%"}, {"frequency_cm-1": 89, "symmetry": "Au", "relative_intensity": null, "raman_active": false, "kinetic_energy": "Ba 87%"}, {"frequency_cm-1": 90, "symmetry": "B2g", "relative_intensity": null, "raman_active": true, "kinetic_energy": "Ba 93%"}, {"frequency_cm-1": 91, "symmetry": "B1u (∥ c)", "relative_intensity": 0, "raman_active": false, "kinetic_energy": "Ba 84%"}, {"frequency_cm-1": 97, "symmetry": "B2u (∥ b)", "relative_intensity": 2, "raman_active": false, "kinetic_energy": "Cl 82%, Ba 16%"}, {"frequency_cm-1": 97, "symmetry": "Ag", "relative_intensity": null, "raman_active": true, "kinetic_energy": "Cl 93%"}, {"frequency_cm-1": 98, "symmetry": "B2g", "relative_intensity": null, "raman_active": true, "kinetic_energy": "Cl 68%, Ba 24%"}, {"frequency_cm-1": 99, "symmetry": "B1u (∥ c)", "relative_intensity": 4, "raman_active": false, "kinetic_energy": "Cl 72%, Ba 20%"}, {"frequency_cm-1": 99, "symmetry": "B1g", "relative_intensity": null, "raman_active": true, "kinetic_energy": "Ba 82%, Cl 17%"}, {"frequency_cm-1": 102, "symmetry": "B3u (∥ a)", "relative_intensity": 0, "raman_active": false, "kinetic_energy": "Ba 62%, Cl 36%"}, {"frequency_cm-1": 104, "symmetry": "Ag", "relative_intensity": null, "raman_active": true, "kinetic_energy": "Cl 89%"}, {"frequency_cm-1": 104, "symmetry": "B2g", "relative_intensity": null, "raman_active": true, "kinetic_energy": "Cl 84%, Ba 16%"}, {"frequency_cm-1": 106, "symmetry": "Au", "relative_intensity": null, "raman_active": false, "kinetic_energy": "Cl 84%, Ba 15%"}, {"frequency_cm-1": 107, "symmetry": "B1u (∥ c)", "relative_intensity": 4, "raman_active": false, "kinetic_energy": "Ba 71%, Cl 27%"}, {"frequency_cm-1": 108, "symmetry": "B3g", "relative_intensity": null, "raman_active": true, "kinetic_energy": "Ba 75%, Cl 24%"}, {"frequency_cm-1": 109, "symmetry": "Ag", "relative_intensity": null, "raman_active": true, "kinetic_energy": "Cl 85%"}, {"frequency_cm-1": 110, "symmetry": "B3u (∥ a)", "relative_intensity": 0, "raman_active": false, "kinetic_energy": "Cl 72%, Ba 25%"}, {"frequency_cm-1": 112, "symmetry": "B1u (∥ c)", "relative_intensity": 0, "raman_active": false, "kinetic_energy": "Ba 62%, Cl 35%"}, {"frequency_cm-1": 114, "symmetry": "B2g", "relative_intensity": null, "raman_active": true, "kinetic_energy": "Ba 75%, Cl 20%"}, {"frequency_cm-1": 118, "symmetry": "B2u (∥ b)", "relative_intensity": 2, "raman_active": false, "kinetic_energy": "Cl 96%"}, {"frequency_cm-1": 119, "symmetry": "Au", "relative_intensity": null, "raman_active": false, "kinetic_energy": "Cl 94%"}, {"frequency_cm-1": 121, "symmetry": "Ag", "relative_intensity": null, "raman_active": true, "kinetic_energy": "Cl 59%, Ba 39%"}, {"frequency_cm-1": 121, "symmetry": "B3g", "relative_intensity": null, "raman_active": true, "kinetic_energy": "Cl 85%"}, {"frequency_cm-1": 122, "symmetry": "B2g", "relative_intensity": null, "raman_active": true, "kinetic_energy": "Cl 68%, Ba 29%"}, {"frequency_cm-1": 123, "symmetry": "B3u (∥ a)", "relative_intensity": 2, "raman_active": false, "kinetic_energy": "Cl 88%"}, {"frequency_cm-1": 124, "symmetry": "Au", "relative_intensity": null, "raman_active": false, "kinetic_energy": "Cl 83%"}, {"frequency_cm-1": 126, "symmetry": "B3u (∥ a)", "relative_intensity": 0, "raman_active": false, "kinetic_energy": "Ba 74%, Cl 23%"}, {"frequency_cm-1": 130, "symmetry": "B1g", "relative_intensity": null, "raman_active": true, "kinetic_energy": "Cl 89%"}, {"frequency_cm-1": 134, "symmetry": "B1u (∥ c)", "relative_intensity": 9, "raman_active": false, "kinetic_energy": "Cl 63%, Ba 34%"}, {"frequency_cm-1": 135, "symmetry": "B1g", "relative_intensity": null, "raman_active": true, "kinetic_energy": "Cl 88%"}, {"frequency_cm-1": 135, "symmetry": "B2u (∥ b)", "relative_intensity": 15, "raman_active": false, "kinetic_energy": "Cl 81%, Ba 16%"}, {"frequency_cm-1": 140, "symmetry": "Ag", "relative_intensity": null, "raman_active": true, "kinetic_energy": "Cl 51%, Ba 44%"}, {"frequency_cm-1": 141, "symmetry": "B3g", "relative_intensity": null, "raman_active": true, "kinetic_energy": "Cl 84%"}, {"frequency_cm-1": 142, "symmetry": "B3u (∥ a)", "relative_intensity": 0, "raman_active": false, "kinetic_energy": "Cl 84%"}, {"frequency_cm-1": 142, "symmetry": "B2g", "relative_intensity": null, "raman_active": true, "kinetic_energy": "Cl 67%, O 21%"}, {"frequency_cm-1": 145, "symmetry": "B1u (∥ c)", "relative_intensity": 0, "raman_active": false, "kinetic_energy": "Cl 88%"}, {"frequency_cm-1": 146, "symmetry": "Ag", "relative_intensity": null, "raman_active": true, "kinetic_energy": "Cl 89%"}, {"frequency_cm-1": 147, "symmetry": "Au", "relative_intensity": null, "raman_active": false, "kinetic_energy": "Cl 92%"}, {"frequency_cm-1": 149, "symmetry": "B3u (∥ a)", "relative_intensity": 5, "raman_active": false, "kinetic_energy": "Cl 82%"}, {"frequency_cm-1": 149, "symmetry": "B2u (∥ b)", "relative_intensity": 7, "raman_active": false, "kinetic_energy": "Cl 83%"}, {"frequency_cm-1": 149, "symmetry": "B1u (∥ c)", "relative_intensity": 5, "raman_active": false, "kinetic_energy": "Cl 74%"}, {"frequency_cm-1": 157, "symmetry": "Ag", "relative_intensity": null, "raman_active": true, "kinetic_energy": "Cl 67%, O 15%"}, {"frequency_cm-1": 158, "symmetry": "B1u (∥ c)", "relative_intensity": 1, "raman_active": false, "kinetic_energy": "Cl 76%, Ba 23%"}, {"frequency_cm-1": 160, "symmetry": "B1g", "relative_intensity": null, "raman_active": true, "kinetic_energy": "Cl 92%"}, {"frequency_cm-1": 161, "symmetry": "B2g", "relative_intensity": null, "raman_active": true, "kinetic_energy": "Cl 86%"}, {"frequency_cm-1": 162, "symmetry": "B2g", "relative_intensity": null, "raman_active": true, "kinetic_energy": "Cl 87%"}, {"frequency_cm-1": 162, "symmetry": "B3g", "relative_intensity": null, "raman_active": true, "kinetic_energy": "Cl 92%"}, {"frequency_cm-1": 167, "symmetry": "B1g", "relative_intensity": null, "raman_active": true, "kinetic_energy": "Cl 75%"}, {"frequency_cm-1": 167, "symmetry": "Au", "relative_intensity": null, "raman_active": false, "kinetic_energy": "Cl 80%, Ba 15%"}, {"frequency_cm-1": 167, "symmetry": "B3g", "relative_intensity": null, "raman_active": true, "kinetic_energy": "Cl 80%"}, {"frequency_cm-1": 168, "symmetry": "B2u (∥ b)", "relative_intensity": 2, "raman_active": false, "kinetic_energy": "Cl 84%"}, {"frequency_cm-1": 169, "symmetry": "B3u (∥ a)", "relative_intensity": 8, "raman_active": false, "kinetic_energy": "O 51%, Cl 30%", "motion": "shifts CO₃ groups"}, {"frequency_cm-1": 173, "symmetry": "Ag", "relative_intensity": null, "raman_active": true, "kinetic_energy": "O 53%, Cl 21%", "motion": "shifts CO₃ groups"}, {"frequency_cm-1": 177, "symmetry": "B1u (∥ c)", "relative_intensity": 2, "raman_active": false, "kinetic_energy": "O 66%, Cl 21%"}, {"frequency_cm-1": 177, "symmetry": "B3u (∥ a)", "relative_intensity": 0, "raman_active": false, "kinetic_energy": "Cl 67%, O 23%"}, {"frequency_cm-1": 180, "symmetry": "B2g", "relative_intensity": null, "raman_active": true, "kinetic_energy": "Cl 87%"}, {"frequency_cm-1": 184, "symmetry": "Ag", "relative_intensity": null, "raman_active": true, "kinetic_energy": "Cl 76%"}, {"frequency_cm-1": 184, "symmetry": "B1u (∥ c)", "relative_intensity": 0, "raman_active": false, "kinetic_energy": "Cl 87%"}, {"frequency_cm-1": 186, "symmetry": "B3u (∥ a)", "relative_intensity": 11, "raman_active": false, "kinetic_energy": "O 50%, Cl 25%", "motion": "shifts CO₃ groups"}, {"frequency_cm-1": 187, "symmetry": "Au", "relative_intensity": null, "raman_active": false, "kinetic_energy": "O 65%", "motion": "shifts CO₃ groups"}, {"frequency_cm-1": 188, "symmetry": "B3g", "relative_intensity": null, "raman_active": true, "kinetic_energy": "O 65%", "motion": "shifts CO₃ groups"}, {"frequency_cm-1": 188, "symmetry": "B2g", "relative_intensity": null, "raman_active": true, "kinetic_energy": "O 53%, Cl 40%"}, {"frequency_cm-1": 195, "symmetry": "B2u (∥ b)", "relative_intensity": 2, "raman_active": false, "kinetic_energy": "O 72%"}, {"frequency_cm-1": 196, "symmetry": "B1g", "relative_intensity": null, "raman_active": true, "kinetic_energy": "O 78%"}, {"frequency_cm-1": 196, "symmetry": "Ag", "relative_intensity": null, "raman_active": true, "kinetic_energy": "O 56%, Cl 24%", "motion": "shifts CO₃ groups"}, {"frequency_cm-1": 197, "symmetry": "B3u (∥ a)", "relative_intensity": 0, "raman_active": false, "kinetic_energy": "Cl 55%, O 23%, Ba 17%"}, {"frequency_cm-1": 212, "symmetry": "B2u (∥ b)", "relative_intensity": 5, "raman_active": false, "kinetic_energy": "O 83%", "motion": "turns CO₃ groups"}, {"frequency_cm-1": 215, "symmetry": "B1u (∥ c)", "relative_intensity": 3, "raman_active": false, "kinetic_energy": "O 58%, Cl 24%", "motion": "shifts CO₃ groups"}, {"frequency_cm-1": 218, "symmetry": "Au", "relative_intensity": null, "raman_active": false, "kinetic_energy": "O 95%", "motion": "turns CO₃ groups"}, {"frequency_cm-1": 218, "symmetry": "B1g", "relative_intensity": null, "raman_active": true, "kinetic_energy": "O 68%, Cl 19%"}, {"frequency_cm-1": 219, "symmetry": "B3g", "relative_intensity": null, "raman_active": true, "kinetic_energy": "O 95%", "motion": "turns CO₃ groups"}, {"frequency_cm-1": 225, "symmetry": "Ag", "relative_intensity": null, "raman_active": true, "kinetic_energy": "O 84%", "motion": "turns CO₃ groups"}, {"frequency_cm-1": 227, "symmetry": "B2g", "relative_intensity": null, "raman_active": true, "kinetic_energy": "O 58%, C 16%", "motion": "shifts CO₃ groups"}, {"frequency_cm-1": 231, "symmetry": "B3u (∥ a)", "relative_intensity": 0, "raman_active": false, "kinetic_energy": "O 75%, Cl 16%", "motion": "turns CO₃ groups"}, {"frequency_cm-1": 234, "symmetry": "Au", "relative_intensity": null, "raman_active": false, "kinetic_energy": "O 96%", "motion": "turns CO₃ groups"}, {"frequency_cm-1": 237, "symmetry": "B3g", "relative_intensity": null, "raman_active": true, "kinetic_energy": "O 92%", "motion": "turns CO₃ groups"}, {"frequency_cm-1": 249, "symmetry": "B2u (∥ b)", "relative_intensity": 0, "raman_active": false, "kinetic_energy": "O 98%", "motion": "turns CO₃ groups"}, {"frequency_cm-1": 249, "symmetry": "B1g", "relative_intensity": null, "raman_active": true, "kinetic_energy": "O 96%", "motion": "turns CO₃ groups"}, {"frequency_cm-1": 258, "symmetry": "B1u (∥ c)", "relative_intensity": 0, "raman_active": false, "kinetic_energy": "O 78%, C 17%", "motion": "shifts CO₃ groups"}, {"frequency_cm-1": 259, "symmetry": "B2g", "relative_intensity": null, "raman_active": true, "kinetic_energy": "O 77%, C 17%", "motion": "shifts CO₃ groups"}, {"frequency_cm-1": 686, "symmetry": "B1u (∥ c)", "relative_intensity": 0, "raman_active": false, "kinetic_energy": "O 93%", "motion": "bends CO₃ groups"}, {"frequency_cm-1": 686, "symmetry": "B2g", "relative_intensity": null, "raman_active": true, "kinetic_energy": "O 93%", "motion": "bends CO₃ groups"}, {"frequency_cm-1": 699, "symmetry": "Ag", "relative_intensity": null, "raman_active": true, "kinetic_energy": "O 92%", "motion": "bends CO₃ groups"}, {"frequency_cm-1": 700, "symmetry": "B3u (∥ a)", "relative_intensity": 2, "raman_active": false, "kinetic_energy": "O 92%", "motion": "bends CO₃ groups"}, {"frequency_cm-1": 708, "symmetry": "B2u (∥ b)", "relative_intensity": 2, "raman_active": false, "kinetic_energy": "O 93%", "motion": "bends CO₃ groups"}, {"frequency_cm-1": 708, "symmetry": "B1g", "relative_intensity": null, "raman_active": true, "kinetic_energy": "O 93%", "motion": "bends CO₃ groups"}, {"frequency_cm-1": 709, "symmetry": "B3g", "relative_intensity": null, "raman_active": true, "kinetic_energy": "O 93%", "motion": "bends CO₃ groups"}, {"frequency_cm-1": 709, "symmetry": "Au", "relative_intensity": null, "raman_active": false, "kinetic_energy": "O 93%", "motion": "bends CO₃ groups"}, {"frequency_cm-1": 861, "symmetry": "Ag", "relative_intensity": null, "raman_active": true, "kinetic_energy": "C 79%, O 21%", "motion": "bends CO₃ groups"}, {"frequency_cm-1": 861, "symmetry": "B3u (∥ a)", "relative_intensity": 1, "raman_active": false, "kinetic_energy": "C 79%, O 21%", "motion": "bends CO₃ groups"}, {"frequency_cm-1": 861, "symmetry": "B1u (∥ c)", "relative_intensity": 4, "raman_active": false, "kinetic_energy": "C 78%, O 22%", "motion": "bends CO₃ groups"}, {"frequency_cm-1": 862, "symmetry": "B2g", "relative_intensity": null, "raman_active": true, "kinetic_energy": "C 78%, O 22%", "motion": "bends CO₃ groups"}, {"frequency_cm-1": 1078, "symmetry": "B2g", "relative_intensity": null, "raman_active": true, "kinetic_energy": "O 100%", "motion": "stretches C–O symmetrically"}, {"frequency_cm-1": 1078, "symmetry": "B1u (∥ c)", "relative_intensity": 0, "raman_active": false, "kinetic_energy": "O 100%", "motion": "stretches C–O symmetrically"}, {"frequency_cm-1": 1079, "symmetry": "Ag", "relative_intensity": null, "raman_active": true, "kinetic_energy": "O 100%", "motion": "stretches C–O symmetrically"}, {"frequency_cm-1": 1079, "symmetry": "B3u (∥ a)", "relative_intensity": 0, "raman_active": false, "kinetic_energy": "O 100%", "motion": "stretches C–O symmetrically"}, {"frequency_cm-1": 1430, "symmetry": "Ag", "relative_intensity": null, "raman_active": true, "kinetic_energy": "C 73%, O 27%", "motion": "stretches C–O antisymmetrically"}, {"frequency_cm-1": 1431, "symmetry": "B3u (∥ a)", "relative_intensity": 87, "raman_active": false, "kinetic_energy": "C 73%, O 27%", "motion": "stretches C–O antisymmetrically"}, {"frequency_cm-1": 1434, "symmetry": "B3g", "relative_intensity": null, "raman_active": true, "kinetic_energy": "C 74%, O 26%", "motion": "stretches C–O antisymmetrically"}, {"frequency_cm-1": 1435, "symmetry": "Au", "relative_intensity": null, "raman_active": false, "kinetic_energy": "C 74%, O 26%", "motion": "stretches C–O antisymmetrically"}, {"frequency_cm-1": 1443, "symmetry": "B2u (∥ b)", "relative_intensity": 100, "raman_active": false, "kinetic_energy": "C 73%, O 27%", "motion": "stretches C–O antisymmetrically"}, {"frequency_cm-1": 1453, "symmetry": "B1g", "relative_intensity": null, "raman_active": true, "kinetic_energy": "C 73%, O 27%", "motion": "stretches C–O antisymmetrically"}, {"frequency_cm-1": 1479, "symmetry": "B1u (∥ c)", "relative_intensity": 18, "raman_active": false, "kinetic_energy": "C 72%, O 28%", "motion": "stretches C–O antisymmetrically"}, {"frequency_cm-1": 1487, "symmetry": "B2g", "relative_intensity": null, "raman_active": true, "kinetic_energy": "C 72%, O 28%", "motion": "stretches C–O antisymmetrically"}]}, "structure": {"cell": {"a": 8.411, "b": 9.557, "c": 12.472}, "sites": [["Ba", "4c", 0.045, 0.25, 0.0354], ["Ba", "8d", 0.0501, 0.5075, 0.3195], ["C", "4c", 0.2775, 0.25, 0.2887], ["O", "4c", 0.1403, 0.25, 0.2437], ["O", "8d", 0.1573, 0.6324, 0.8137], ["Cl", "4c", 0.1617, 0.25, 0.7965], ["Cl", "4c", 0.4514, 0.25, 0.0143], ["Cl", "8d", 0.1952, 0.5409, 0.08]], "relaxed_in": "r²SCAN", "starting_structure": "a calculated one from the Materials Project"}, "ground_state": {"method": "r²SCAN", "program": "dft", "energy_above_hull_meV_per_atom": 0, "magnetic_order": "none"}, "notes_on_the_results": {"notes": ["The second strongest line, at 1431 cm⁻¹, is 87% as strong as the strongest, so a small error could make them change places.", "The Born charges, as means over directions and each element's atoms, are 2.66 for Ba, 2.14 for C, −1.66 for O and −1.29 for Cl. A line's dipole needn't follow from the mean Born charges, since their principal values run from 0.21 to 3.14 for C and from −2.51 to −0.97 for O."]}, "run_times": {"this_property": ["r²SCAN DFPT Γ-point phonons, permittivity and Born charges with their ground state (44 atoms, 12 k-points, further k-points of its own for the field's response): 4.1 min on 16 vCPUs (Intel Xeon)."]}}